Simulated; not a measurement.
{"material": "Cmcm TiSi₂(010) on R32 Ni₃Se₂(01-12)", "family": "joints between two conductors", "design": {"substrate": "Ni3Se2", "film": "TiSi2 Cmcm", "fit": 1}, "method": "One abrupt interface between two stoichiometric slabs in vacuum, at 0 K, with the film strained to the substrate. Indices are on the axes of each space group's standard setting. Each crystal was relaxed beforehand in r²SCAN+rVV10 in VASP. The learned potential PET-MAD ranked its faces and endings, and with D3 chose the arrangement, and but for magnetic metals and some other magnets set the film's thinning and inner displacements and each slab's far face, which DFT holds as they are. r²SCAN+rVV10 in our DFT code (PAW, 480 eV, dipole correction) relaxed up to 6 Å on each side of the interface, and the same atoms of each slab alone, for up to three pairs of endings. The values are those of the pair with the highest work of separation less the cost of its two cuts, which is the potential's less what the bare slabs gain in DFT.", "check_against_measurements": {"summary": "The works were compared with published values for 30 pairs. The 6 pairs of solid elements, whose values rest on estimated surface energies, were 0.27 J/m² off (root mean square), but the 24 of a metal on a carbide, nitride or boride, mostly measured as liquid drops and then raised by 28% (the median by which the solid metals' calculated surface energies exceed their liquids' measured surface tensions), were 1.3 J/m² too high on average, and their differences hardly beat predicting none (1.15 against 1.26 J/m²). The work functions of 41 faces, nearly all of elements, were 0.31 eV off, and 0.11 eV too low on average. Works between other compounds, and the distance, are unchecked. About a fifth of the library was added after this comparison: most of its magnets, ordered alloys and semimetals, every crystal of over 24 atoms, and those with Pr, Nd or a noble gas.", "properties": {"work of separation": {"bar": "missed, with an error in a change of 1.18 J/m², against a bar of 0.45 and 1.44 for predicting no change", "least_change_taken_as_resolved": "1.45 J/m²"}, "contact potential": {"bar": "missed, with an error in a change of 0.41 eV, against a bar of 0.30 and 0.82 for predicting no change", "least_change_taken_as_resolved": "0.45 eV"}}}, "warnings": ["Nothing tests how far the two crystals would react in time, or whether this interface could be grown. Other faces, endings or oxygen contents can give very different values."], "caution": "Some of these results are doubtful; see the notes after them.", "substrate": {"formula": "Ni3Se2", "space_group": "R32", "lattice_lengths_A": [5.96, 5.96, 7.173], "face": "(01-12)", "cells_in_the_ending": 1, "outer_planes_before_relaxing": "Se, Ni at 0.8 Å, Ni at 1.5 Å, Ni at 2.3 Å (the cut goes through a plane of Se₂, and leaves it partly filled, with Se)", "on_the_relaxed_bare_face": "each element's outermost atom lies at a depth of 0.0 Å for Se and 0.8 Å for Ni", "bare_work_function_eV": 4.9}, "film": {"formula": "TiSi2", "space_group": "Cmcm", "lattice_lengths_A": [3.522, 13.501, 3.563], "face": "(010)", "cells_in_the_ending": 1, "outer_planes_before_relaxing": "Si, Ti at 0.6 Å, Si₂ at 2.6 Å", "on_the_relaxed_bare_face": "each element's outermost atom lies at a depth of 0.0 Å for Si and 0.5 Å for Ti", "note": "The lattice lengths are the unstrained crystal's, and the bare levels the strained film's.", "bare_work_function_eV": 4.23}, "fit": "6 cells of TiSi₂(010) on 3 of Ni₃Se₂(01-12), with [001] along [2-201], in 74.9 Å² and 132 atoms; the film is strained by +2.2% and −2.7% in the plane and +0.5% along its normal", "values": {"work_of_separation_J_per_m2": 2.2, "shortest_distance_across_A": 2.21, "contact_potential_eV": -0.67}, "standard_errors": {}, "definitions": {"work_of_separation_J_per_m2": "The energy to part the interface into two relaxed slabs, with the film still strained.", "shortest_distance_across_A": "The shortest distance between an atom of the substrate and one of the film.", "contact_potential_eV": "The film's work function less the substrate's, on the bare faces that join."}, "search": ["the learned potential PET-MAD, with D3's dispersion, relaxed 30 placings of 3 pairs of endings, and has a work of separation of 2.62 J/m² for this one", "Ni₃Se₂ ends, before relaxing and in one cell of its face, in Se, Ni at 0.8 Å, Ni at 1.5 Å, Ni at 2.3 Å (the cut goes through a plane of Se₂, and leaves it partly filled, with Se)", "TiSi₂ ends, before relaxing and in one cell of its face, in Si, Ti at 0.6 Å, Si₂ at 2.6 Å"], "other_endings": ["in the same DFT with TiSi₂ ending in Ti, Si at 0.6 Å, Si at 2.2 Å, Ti at 2.8 Å, which ranks 0.17 J/m² behind: contact potential −1.28 eV and work of separation 2.23 J/m², with a bare work function of 3.62 eV for TiSi₂ and Si–Ni nearest across (its joined cell's furthest atom, of Ni, moved 2.36 Å; less sure, for a rearranged joined cell and the start of a reaction or of mixing)", "in the same DFT with TiSi₂ ending in Si₂, Ti at 2.0 Å, Si at 2.6 Å, which ranks 0.62 J/m² behind: contact potential +0.38 eV and work of separation 1.78 J/m², with a bare work function of 5.28 eV for TiSi₂ and Si–Ni nearest across (its joined cell's furthest atom, of Ni, moved 3.90 Å; less sure, for a rearranged joined cell and the start of a reaction or of mixing)"], "bonding": "shortest distance across 2.21 Å (Si–Ni, the film's atom first); contacts within 1.17 times their covalent radii and 0.7 Å of both atoms' shortest: Si–Ni 21.4 per nm² at 2.21–2.55 Å, Si–Se 6.7 per nm² at 2.39–2.64 Å, Ti–Se 8.0 per nm² at 2.63–3.03 Å, Ti–Ni 14.7 per nm² at 2.69–2.90 Å", "structure": {"cell_A": [[4.19, 5.96, 0.0], [-8.38, 5.96, 0.0], [0.0, 0.0, 38.4]], "symbols": "Se Ni Ni Ni Se Se Ni Ni Ni Se Se Ni Ni Ni Se Se Ni Ni Ni Se Se Ni Ni Ni Se Se Ni Ni Ni Se Se Ni Ni Ni Se Se Ni Ni Ni Se Se Ni Ni Ni Se Se Ni Ni Ni Se Se Ni Ni Ni Se Se Ni Ni Ni Se Si Ti Si Si Ti Si Si Ti Si Si Ti Si Si Ti Si Si Ti Si Si Ti Si Si Ti Si Si Ti Si Si Ti Si Si Ti Si Si Ti Si Si Ti Si Si Ti Si Si Ti Si Si Ti Si Si Ti Si Si Ti Si Si Ti Si Si Ti Si Si Ti Si Si Ti Si Si Ti Si Si Ti Si", "substrate_atoms": 60, "positions_from_the_learned_potential_A": [[-3.42, 8.88, 6.84], [-1.33, 9.35, 7.67], [-0.01, 7.49, 8.51], [-3.34, 9.74, 9.07], [-3.18, 5.95, 9.76], [-1.24, 8.95, 9.91], [-1.12, 6.71, 10.58], [-4.29, 4.49, 11.3], [-3.23, 6.7, 12.02], [-3.18, 8.94, 12.73], [-1.16, 5.96, 12.83], [-1.11, 9.71, 13.52], [-0.07, 7.5, 14.2], [-3.24, 9.66, 15.0], [-3.33, 6.0, 15.76], [-1.13, 8.94, 15.74], [-1.11, 6.62, 16.34], [-5.71, 8.82, 18.11], [-2.99, 6.27, 18.1], [-2.87, 3.85, 17.96], [0.77, 2.92, 6.84], [-5.52, 9.35, 7.67], [-4.2, 7.49, 8.51], [0.85, 3.78, 9.07], [-7.37, 5.95, 9.76], [-5.43, 8.95, 9.91], [-5.31, 6.71, 10.58], [-4.29, 10.45, 11.3], [-7.42, 6.7, 12.02], [1.01, 2.98, 12.73], [-5.35, 5.96, 12.83], [-5.3, 9.69, 13.52], [-4.25, 7.46, 14.25], [0.99, 3.67, 15.0], [-7.28, 5.8, 15.97], [-5.35, 8.81, 15.71], [-5.55, 6.0, 17.83], [0.06, 2.23, 17.93], [-3.8, 11.38, 18.19], [-3.25, 8.69, 18.38], [-3.42, 2.92, 6.84], [-1.33, 3.39, 7.67], [-0.01, 1.53, 8.51], [-3.34, 3.78, 9.07], [1.01, 5.95, 9.76], [-1.24, 2.99, 9.91], [3.07, 6.71, 10.58], [-0.1, 4.49, 11.3], [0.96, 6.7, 12.02], [-3.18, 2.98, 12.73], [3.03, 5.96, 12.83], [-1.1, 3.69, 13.53], [0.05, 1.42, 14.25], [-3.2, 3.74, 15.03], [0.91, 5.93, 15.53], [-1.03, 2.8, 15.78], [3.06, 6.49, 16.32], [-0.99, 9.34, 18.14], [-0.23, 4.83, 18.19], [2.21, 5.23, 18.07], [-5.91, 8.49, 31.56], [-3.47, 8.99, 30.96], [-4.51, 7.51, 29.02], [-4.86, 9.99, 28.96], [-5.91, 8.5, 26.98], [-3.47, 8.99, 26.38], [1.07, 3.53, 24.84], [-4.85, 9.99, 24.2], [-5.92, 8.48, 22.27], [-3.45, 8.99, 22.21], [-4.55, 7.51, 20.25], [-4.84, 10.0, 20.02], [-3.82, 11.47, 31.56], [-5.56, 6.01, 30.96], [-2.41, 10.49, 29.02], [-6.95, 7.01, 28.96], [-3.81, 11.48, 26.98], [-5.56, 6.01, 26.38], [3.17, 6.51, 24.84], [-6.96, 7.01, 24.22], [-3.8, 11.51, 22.26], [-5.56, 6.01, 22.2], [-2.43, 10.52, 20.26], [-6.9, 7.09, 19.26], [-0.32, 4.52, 31.56], [2.12, 5.02, 30.96], [1.08, 3.53, 29.02], [0.73, 6.02, 28.96], [-0.32, 4.52, 26.98], [2.12, 5.02, 26.38], [-1.72, 5.52, 24.84], [0.72, 6.02, 24.21], [-0.33, 4.51, 22.29], [2.12, 5.02, 22.24], [1.09, 3.54, 20.28], [0.64, 6.07, 20.0], [1.77, 7.5, 31.56], [0.02, 2.04, 30.96], [3.17, 6.51, 29.02], [-1.37, 3.04, 28.96], [1.77, 7.5, 26.98], [0.02, 2.04, 26.38], [0.37, 8.5, 24.84], [-1.37, 3.02, 24.24], [1.78, 7.52, 22.29], [0.03, 2.05, 22.2], [3.14, 6.51, 20.27], [-1.25, 2.98, 19.56], [-3.12, 6.51, 31.56], [-0.67, 7.01, 30.96], [-1.72, 5.52, 29.02], [-2.07, 8.0, 28.96], [-3.11, 6.51, 26.98], [-0.67, 7.01, 26.38], [-4.51, 7.5, 24.84], [-2.07, 8.0, 24.22], [-3.11, 6.53, 22.22], [-0.68, 7.01, 22.2], [-1.79, 5.38, 20.32], [-0.89, 7.07, 18.49], [-1.02, 9.49, 31.56], [-2.77, 4.03, 30.96], [0.38, 8.5, 29.02], [-4.16, 5.02, 28.96], [-1.02, 9.49, 26.98], [-2.77, 4.03, 26.38], [-2.42, 10.48, 24.84], [-4.17, 5.02, 24.2], [-1.03, 9.47, 22.21], [-2.77, 4.02, 22.24], [0.47, 8.57, 20.27], [-4.3, 5.09, 19.61]], "relaxed_positions_A": [[-3.42, 8.88, 6.84], [-1.33, 9.35, 7.67], [-0.01, 7.49, 8.51], [-3.34, 9.74, 9.07], [-3.18, 5.95, 9.76], [-1.24, 8.95, 9.91], [-1.12, 6.71, 10.58], [-4.29, 4.49, 11.3], [-3.23, 6.7, 12.02], [-3.18, 8.94, 12.73], [-1.16, 5.96, 12.83], [-1.1, 9.7, 13.52], [-0.08, 7.5, 14.2], [-3.25, 9.63, 14.99], [-3.33, 6.0, 15.76], [-1.1, 8.97, 15.74], [-1.1, 6.61, 16.35], [-5.76, 8.77, 18.12], [-3.01, 6.37, 18.06], [-2.83, 3.86, 18.0], [0.77, 2.92, 6.84], [-5.52, 9.35, 7.67], [-4.2, 7.49, 8.51], [0.85, 3.78, 9.07], [-7.37, 5.95, 9.76], [-5.43, 8.95, 9.91], [-5.31, 6.71, 10.58], [-4.29, 10.45, 11.3], [-7.42, 6.7, 12.02], [1.01, 2.98, 12.73], [-5.35, 5.96, 12.83], [-5.29, 9.69, 13.52], [-4.25, 7.46, 14.22], [0.99, 3.65, 15.01], [-7.29, 5.78, 15.92], [-5.33, 8.8, 15.71], [-5.56, 6.01, 17.75], [0.05, 2.22, 17.95], [-3.81, 11.43, 18.14], [-3.27, 8.77, 18.34], [-3.42, 2.92, 6.84], [-1.33, 3.39, 7.67], [-0.01, 1.53, 8.51], [-3.34, 3.78, 9.07], [1.01, 5.95, 9.76], [-1.24, 2.99, 9.91], [3.07, 6.71, 10.58], [-0.1, 4.49, 11.3], [0.96, 6.7, 12.02], [-3.18, 2.98, 12.73], [3.03, 5.96, 12.83], [-1.08, 3.7, 13.54], [0.05, 1.42, 14.26], [-3.17, 3.75, 15.0], [0.92, 5.92, 15.53], [-1.03, 2.79, 15.78], [3.05, 6.5, 16.34], [-1.0, 9.34, 18.16], [-0.24, 4.84, 18.18], [2.23, 5.21, 18.04], [-5.91, 8.49, 31.6], [-3.46, 8.99, 31.0], [-4.51, 7.5, 29.06], [-4.86, 9.98, 29.0], [-5.9, 8.49, 27.02], [-3.46, 8.99, 26.42], [1.07, 3.52, 24.88], [-4.86, 9.98, 24.24], [-5.91, 8.48, 22.28], [-3.44, 8.98, 22.2], [-4.54, 7.48, 20.25], [-4.84, 9.98, 19.95], [-3.81, 11.47, 31.6], [-5.56, 6.01, 31.0], [-2.41, 10.48, 29.06], [-6.95, 7.0, 29.0], [-3.81, 11.47, 27.02], [-5.56, 6.01, 26.42], [3.17, 6.5, 24.88], [-6.95, 7.0, 24.26], [-3.81, 11.5, 22.27], [-5.57, 6.0, 22.22], [-2.44, 10.51, 20.26], [-6.89, 7.06, 19.27], [-0.32, 4.52, 31.6], [2.12, 5.01, 31.0], [1.08, 3.53, 29.06], [0.73, 6.01, 29.0], [-0.32, 4.52, 27.02], [2.12, 5.01, 26.42], [-1.72, 5.51, 24.88], [0.72, 6.01, 24.26], [-0.33, 4.51, 22.3], [2.12, 5.02, 22.26], [1.08, 3.54, 20.3], [0.64, 6.07, 19.96], [1.77, 7.5, 31.6], [0.03, 2.03, 31.0], [3.18, 6.51, 29.06], [-1.36, 3.03, 29.0], [1.78, 7.5, 27.02], [0.03, 2.03, 26.42], [0.38, 8.49, 24.88], [-1.36, 3.02, 24.28], [1.78, 7.51, 22.31], [0.03, 2.05, 22.22], [3.14, 6.5, 20.29], [-1.26, 2.96, 19.57], [-3.11, 6.5, 31.6], [-0.67, 7.0, 31.0], [-1.71, 5.51, 29.06], [-2.06, 8.0, 29.0], [-3.11, 6.5, 27.02], [-0.67, 7.0, 26.42], [-4.51, 7.5, 24.88], [-2.07, 7.99, 24.26], [-3.12, 6.51, 22.25], [-0.7, 7.0, 22.2], [-1.83, 5.35, 20.32], [-0.91, 7.09, 18.5], [-1.02, 9.48, 31.6], [-2.77, 4.02, 31.0], [0.38, 8.49, 29.06], [-4.16, 5.02, 29.0], [-1.02, 9.48, 27.02], [-2.77, 4.02, 26.42], [-2.42, 10.48, 24.88], [-4.17, 5.02, 24.25], [-1.03, 9.47, 22.24], [-2.77, 4.01, 22.28], [0.47, 8.57, 20.29], [-4.32, 5.1, 19.5]], "largest_force_eV_per_A": 0.034}, "notes_on_the_results": {"warnings": ["The joined cell has rearranged, moving an atom of Se in Ni₃Se₂ by 3.9 Å and an atom of Si in TiSi₂ by 1.9 Å, and another search could end elsewhere.", "The crystals have begun to react or mix, and the values include that. These atoms have lost at least half of their shortest bonds to their own crystal, and are bonded to the other: 1 Si of TiSi₂ (from Ti to Ni)."]}, "run_times": ["structure search with the learned potential PET-MAD and D3 (132 atoms): 480 s on 16 vCPUs (AMD EPYC).", "r²SCAN+rVV10 relaxation of a slab in our DFT code, 7 runs (60 to 132 atoms): 27 to 281 s each on 16 vCPUs (AMD EPYC, Intel Xeon).", "r²SCAN+rVV10 single point of a slab in our DFT code, 7 runs (60 to 132 atoms): 25 to 996 s each on 16 vCPUs (AMD EPYC, Intel Xeon)."]}